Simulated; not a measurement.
{"formula": "Be2TeSe", "space_group": "P-4m2", "property": "band gap", "method": {"name": "HSE06, without phonons or spin–orbit coupling, but for the values that name the coupling", "program": "dft", "known_error": "In our tests on 150 semiconductors to which it gave 1 to 4 eV, HSE06 missed the measured gap by 0.3 eV on average, and was up to about 1 eV too narrow in ionic ones."}, "notes": ["The change that spin–orbit coupling makes to the gap is from HSE06 made self-consistent with it.", "In our tests on 16 gaps under 4 eV, HSE06 with the coupling was 0.2 eV narrower than measured on average, and it can be 1 eV narrower in an ionic crystal."], "values": {"band_gap_eV": 2.62, "gap_type": "direct", "valence_top_at": "Γ", "conduction_bottom_at": "Γ", "least_direct_gap_eV": 2.62, "band_gap_with_spin_orbit_eV": 2.36, "least_direct_gap_with_spin_orbit_eV": 2.36}, "structure": {"cell": {"a": 3.834, "c": 5.407}, "sites": [["Be", "2g", 0, 0.5, 0.2705], ["Te", "1a", 0, 0, 0], ["Se", "1c", 0.5, 0.5, 0.5]], "relaxed_in": "r²SCAN", "starting_structure": "a calculated one from the Open Quantum Materials Database"}, "ground_state": {"method": "r²SCAN", "program": "dft", "energy_above_hull_meV_per_atom": 42, "band_gap_eV": 2.29, "band_gap_with_spin_orbit_eV": 2.04, "magnetic_order": "none"}, "run_times": {"this_property": ["HSE06 single point with band energies (4 atoms, 108 k-points, bands at 1 k-point): 6 s on 16 vCPUs (AMD EPYC).", "HSE06 single point (4 atoms, 75 k-points): 4 s on 16 vCPUs (AMD EPYC).", "HSE06+SOC single point (4 atoms, 75 k-points): 11 s on 16 vCPUs (AMD EPYC).", "Together these used 5.6 vCPU-minutes."]}}